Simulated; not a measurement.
{"material": "amorphous SiO₂/largely crystalline HfO₂ with an oxide layer of 50% Pb and 50% Ti", "family": "dipole layers between amorphous silica and largely crystalline hafnia", "design": {"dopant": "Ti", "codopant": "Pb", "share": 50}, "added_cations_1e14_per_cm2": {"Pb": 3.63, "Ti": 3.63}, "method": "Learned potentials made this structure. NEP89 quenched the two films, and PET-MAD relaxed them, and then, with every mass set to 25 u, melted the middle of the stack at 5000 K, held it at 3200 K for 4.5 ps, cooled it to 1400 K in 9 ps and then to 100 K, and relaxed it. r²SCAN at 500 eV (PAW, Γ point, dipole correction) then relaxed it for up to 12 steps, towards 0.12 eV/Å. Atoms tagged 0 stayed where the potentials put them, and those tagged 2 moved as one body. The undoped stacks' and crystalline oxides' values were calculated beforehand in the DFT code, with the same PAW files. A threshold shift is the vacuum step of a blank, which is the same stack with a layer of HfO₂, less this stack's.", "check_against_measurements": "This method missed its check: for six elements, differences between mean shifts were 0.32 V off, where 0.25 was allowed and predicting no change gives 0.44. That supports a large change's direction, and not its size. The other quantities are unchecked. No measured shift was compared for Pb. Measured with Ti alone, in other stacks: about +0.25 V for 1 nm of its oxide (Maeng et al., Applied Physics Letters 96, 082905, 2010).", "limits": "There is no silicon channel, gate metal or fixed charge, and the layer was put at the interface by hand. The potentials have no explicit long-range electrostatics. PET-MAD's energies favour large dipoles more than r²SCAN's do, so it probably exaggerates differences between layers. The slab's free faces can set its gap. The melt's height is fixed by an assumed volume for each oxide, which the added thickness mostly repeats.", "note": "This is one small glass. Its step scatters from glass to glass by 0.6 to 1.2 V, depending on the layer, so only the mean of many is a prediction. A state's shares are as the DFT code divides it among the atoms, and another division would give other shares.", "zero_of_the_shifts": "The blank only adds HfO₂ to HfO₂, which should shift nothing, yet its vacuum step lies 0.26 ± 0.05 V from that of the stack with no layer, for an unknown cause. So the zero of these shifts is unsure by about that much, and those from the blank were mostly more negative than the measured ones.", "threshold_shift_of_all_cells_V": {"mean": -0.456, "standard_error": 0.061, "cells": 127, "mean_from_the_stack_with_no_layer": -0.196}, "r2SCAN": {"vacuum_step_hafnia_less_silica_eV": -0.442, "slab_gap_eV": 3.105, "highest_filled_state_shares": {"O": 0.96, "Si": 0.0, "Hf": 0.04, "Ti": 0.0, "Pb": 0.0}, "lowest_empty_state_shares": {"O": 0.23, "Si": 0.0, "Hf": 0.05, "Ti": 0.7, "Pb": 0.02}, "threshold_shift_V": -0.584, "largest_force_left_eV_per_angstrom": 1.446, "dopants": {"Pb": {"effective_coordination_number": 3.01, "oxygen_bond_angstrom": 2.295, "share_of_its_oxygens_on_Si": 0.31, "share_of_its_oxygens_on_Hf": 0.69}, "Ti": {"effective_coordination_number": 4.51, "oxygen_bond_angstrom": 1.888, "share_of_its_oxygens_on_Si": 0.24, "share_of_its_oxygens_on_Hf": 0.71}}, "Si_O_Si_bridges": 44, "oxygens_on_one_Si": 8, "O_O_bonds": 0}, "structure_from_the_learned_potentials": {"cell_angstrom": [10.5, 10.5, 29.0], "elements": "O Si O Si O O O O O O Si O Si O O O O Si O Si O O O Si O O Si O O O O Si Si Si O O Si O Si O O O O O O O Si Si Si O Si O Si Si O Si O O O O Si O Si Si O O O O O O Si O O Hf O O O O O O O Hf O O Hf O O Hf Hf Hf Hf O O O O O Hf O O O O O Hf O Hf Hf Hf O Hf O Hf Hf O O O Hf O Hf Hf O O O O Hf O O O O O O Hf O O Hf O O Hf O O Hf Hf O O O O O O O Ti Ti O O O O O Pb O O O Ti Pb Ti Pb Pb", "tags": "10001100010110110101101110011001111100011100111000100111100001000000010011211212221112221112221121211221212112211211211221221222211222112112221111111111111111111111", "positions_angstrom": [[1.25, 3.16, 10.248], [8.499, 0.38, 6.38], [6.005, 5.307, 7.973], [9.253, 5.872, 6.915], [5.908, 2.394, 11.826], [4.486, 3.713, 9.887], [2.183, 1.842, 8.161], [8.112, 10.235, 7.824], [0.698, 2.908, 6.241], [6.319, 8.941, 9.188], [9.8, 2.844, 7.088], [8.918, 5.626, 10.442], [0.964, 1.886, 9.263], [5.594, 0.103, 7.354], [1.806, 4.361, 12.596], [8.635, 1.694, 11.423], [1.512, 9.627, 7.83], [6.655, 0.218, 14.289], [10.091, 1.973, 8.424], [9.63, 6.852, 9.711], [2.965, 6.488, 11.62], [7.318, 10.379, 5.368], [6.669, 0.881, 9.87], [3.105, 5.324, 12.756], [6.872, 0.206, 12.649], [7.854, 5.862, 6.083], [1.434, 7.113, 6.066], [9.841, 10.122, 12.415], [2.734, 8.275, 9.818], [1.994, 0.681, 5.801], [9.397, 4.352, 7.454], [9.966, 8.573, 11.971], [10.112, 1.024, 11.654], [1.691, 2.955, 11.803], [9.165, 7.643, 12.99], [5.745, 9.444, 14.794], [5.011, 2.874, 6.166], [5.503, 6.865, 5.865], [4.252, 7.87, 5.873], [9.384, 8.288, 10.466], [1.078, 8.248, 11.962], [0.537, 0.703, 10.326], [9.069, 6.907, 8.179], [4.816, 9.271, 5.157], [0.723, 6.548, 10.007], [3.249, 6.023, 14.194], [4.551, 3.18, 11.428], [2.5, 8.381, 8.222], [2.096, 2.129, 6.557], [8.59, 2.023, 6.358], [1.839, 7.352, 10.844], [5.71, 4.23, 5.584], [5.738, 3.947, 8.849], [7.428, 5.207, 10.923], [6.342, 6.356, 10.769], [7.045, 1.304, 11.394], [7.674, 4.928, 12.538], [1.685, 7.072, 7.686], [0.053, 6.23, 5.948], [9.991, 10.393, 6.074], [1.025, 9.971, 6.3], [4.448, 4.452, 12.456], [6.66, 10.376, 8.536], [6.28, 5.552, 6.372], [3.852, 8.416, 7.34], [5.303, 1.534, 5.283], [3.381, 3.003, 6.131], [5.571, 2.79, 7.71], [1.128, 8.597, 5.471], [0.573, 2.021, 12.525], [5.718, 0.02, 5.731], [2.946, 6.941, 5.38], [7.881, 3.045, 16.564], [6.93, 8.203, 16.207], [6.355, 9.134, 22.023], [2.362, 8.178, 19.271], [1.041, 0.291, 20.037], [6.352, 3.887, 22.024], [3.52, 7.584, 16.385], [8.105, 3.561, 23.835], [8.105, 8.813, 23.836], [4.603, 5.002, 22.318], [9.539, 5.336, 17.883], [0.045, 1.554, 15.776], [4.336, 3.716, 18.341], [9.853, 9.135, 22.02], [1.111, 1.119, 23.783], [8.103, 10.25, 22.31], [8.223, 3.74, 18.444], [3.008, 0.769, 19.531], [0.649, 2.947, 16.985], [9.857, 1.161, 21.829], [4.605, 1.119, 23.782], [2.851, 3.888, 22.025], [7.705, 1.843, 18.876], [6.576, 9.759, 17.667], [4.605, 10.249, 22.311], [9.18, 5.655, 15.135], [1.102, 3.559, 23.843], [6.598, 6.84, 17.506], [2.959, 5.339, 18.049], [6.354, 6.412, 21.833], [2.853, 7.665, 23.414], [8.198, 5.064, 20.109], [2.853, 2.412, 23.41], [2.924, 6.432, 19.788], [9.854, 2.415, 23.411], [3.793, 2.526, 19.751], [9.624, 0.903, 19.606], [1.099, 8.812, 23.837], [1.104, 5.0, 22.317], [9.724, 6.549, 19.665], [10.098, 2.758, 18.738], [2.856, 1.165, 21.822], [8.134, 10.206, 20.241], [1.937, 8.479, 17.375], [4.6, 3.559, 23.838], [6.377, 6.178, 19.474], [6.377, 9.236, 19.636], [9.857, 3.884, 22.024], [8.097, 1.122, 23.78], [10.486, 7.704, 18.214], [1.11, 6.372, 23.786], [1.102, 10.251, 22.309], [6.776, 6.929, 14.564], [2.858, 6.415, 21.83], [2.852, 9.14, 22.028], [9.853, 6.411, 21.833], [8.106, 6.371, 23.788], [1.5, 4.313, 15.861], [6.961, 1.254, 17.066], [6.352, 1.162, 21.824], [4.605, 8.809, 23.836], [6.355, 7.663, 23.415], [1.058, 5.637, 20.159], [6.276, 4.349, 18.403], [9.854, 7.667, 23.412], [4.577, 5.149, 20.114], [9.495, 0.082, 17.756], [6.352, 2.414, 23.408], [8.106, 5.001, 22.315], [4.604, 6.368, 23.792], [3.007, 10.231, 17.72], [5.15, 1.929, 17.415], [1.178, 6.82, 16.145], [3.204, 2.304, 11.758], [4.247, 4.262, 16.188], [7.866, 7.62, 19.746], [9.952, 6.695, 16.566], [9.871, 10.34, 16.044], [7.001, 3.952, 9.92], [6.05, 1.582, 14.923], [5.084, 7.684, 19.655], [0.959, 9.532, 15.904], [8.923, 8.23, 16.102], [3.444, 1.145, 16.051], [2.354, 2.31, 17.668], [7.988, 0.076, 15.29], [4.68, 10.298, 20.163], [8.23, 6.259, 13.755], [3.573, 8.35, 14.343], [2.834, 5.501, 16.126], [5.548, 8.298, 11.022], [6.256, 3.991, 15.068]]}, "structure_after_r2SCAN": {"cell_angstrom": [10.5, 10.5, 29.0], "elements": "O Si O Si O O O O O O Si O Si O O O O Si O Si O O O Si O O Si O O O O Si Si Si O O Si O Si O O O O O O O Si Si Si O Si O Si Si O Si O O O O Si O Si Si O O O O O O Si O O Hf O O O O O O O Hf O O Hf O O Hf Hf Hf Hf O O O O O Hf O O O O O Hf O Hf Hf Hf O Hf O Hf Hf O O O Hf O Hf Hf O O O O Hf O O O O O O Hf O O Hf O O Hf O O Hf Hf O O O O O O O Ti Ti O O O O O Pb O O O Ti Pb Ti Pb Pb", "tags": "10001100010110110101101110011001111100011100111000100111100001000000010011211212221112221112221121211221212112211211211221221222211222112112221111111111111111111111", "positions_angstrom": [[1.244, 3.132, 10.254], [8.499, 0.38, 6.38], [6.005, 5.307, 7.973], [9.253, 5.872, 6.915], [5.926, 2.331, 11.802], [4.509, 3.729, 9.906], [2.183, 1.842, 8.161], [8.112, 10.235, 7.824], [0.698, 2.908, 6.241], [6.311, 8.976, 9.242], [9.8, 2.844, 7.088], [8.962, 5.55, 10.388], [0.964, 1.869, 9.258], [5.594, 0.103, 7.354], [1.83, 4.298, 12.618], [8.676, 1.637, 11.37], [1.512, 9.627, 7.83], [6.746, -0.199, 14.007], [10.091, 1.973, 8.424], [9.632, 6.816, 9.696], [2.968, 6.348, 11.414], [7.318, 10.379, 5.368], [6.679, 0.974, 9.757], [3.096, 5.325, 12.675], [6.926, 0.003, 12.363], [7.854, 5.862, 6.083], [1.434, 7.113, 6.066], [9.886, 10.045, 12.388], [2.696, 8.297, 9.821], [1.994, 0.681, 5.801], [9.397, 4.352, 7.454], [9.926, 8.471, 11.996], [10.138, 0.945, 11.619], [1.705, 2.906, 11.8], [9.034, 7.562, 12.959], [6.016, 8.871, 14.314], [5.011, 2.874, 6.166], [5.503, 6.865, 5.865], [4.252, 7.87, 5.873], [9.386, 8.234, 10.467], [1.041, 8.072, 11.984], [0.565, 0.653, 10.287], [9.069, 6.907, 8.179], [4.816, 9.271, 5.157], [0.722, 6.506, 9.924], [3.167, 6.217, 13.999], [4.573, 3.14, 11.428], [2.5, 8.381, 8.222], [2.096, 2.129, 6.557], [8.59, 2.023, 6.358], [1.822, 7.288, 10.786], [5.71, 4.23, 5.584], [5.738, 3.947, 8.849], [7.473, 5.118, 10.844], [6.408, 6.291, 10.72], [7.078, 1.268, 11.296], [7.705, 4.71, 12.41], [1.685, 7.072, 7.686], [0.053, 6.23, 5.948], [9.991, 10.393, 6.074], [1.025, 9.971, 6.3], [4.445, 4.415, 12.462], [6.66, 10.376, 8.536], [6.28, 5.552, 6.372], [3.852, 8.416, 7.34], [5.303, 1.534, 5.283], [3.381, 3.003, 6.131], [5.571, 2.79, 7.71], [1.128, 8.597, 5.471], [0.602, 1.938, 12.501], [5.718, 0.02, 5.731], [2.946, 6.941, 5.38], [7.556, 2.777, 16.268], [6.687, 7.705, 15.959], [6.24, 8.832, 21.681], [2.232, 8.306, 18.85], [0.922, -0.071, 19.829], [6.237, 3.585, 21.682], [3.179, 7.824, 16.241], [7.99, 3.259, 23.493], [7.989, 8.511, 23.494], [4.487, 4.7, 21.976], [9.493, 4.844, 17.543], [-0.055, 1.894, 15.582], [3.983, 3.598, 18.066], [9.738, 8.833, 21.678], [0.996, 0.817, 23.441], [7.988, 9.948, 21.968], [7.958, 3.286, 18.163], [2.901, 0.332, 19.321], [0.363, 3.318, 16.883], [9.741, 0.859, 21.486], [4.49, 0.817, 23.44], [2.736, 3.586, 21.683], [7.583, 1.346, 18.397], [6.422, 9.45, 17.268], [4.49, 9.947, 21.968], [9.264, 5.133, 14.766], [0.987, 3.257, 23.501], [6.047, 6.494, 17.314], [2.893, 5.554, 17.812], [6.239, 6.11, 21.491], [2.738, 7.363, 23.072], [8.061, 4.741, 19.76], [2.738, 2.11, 23.068], [2.948, 6.603, 19.497], [9.739, 2.113, 23.069], [3.502, 2.164, 19.281], [9.591, 0.524, 19.223], [0.984, 8.51, 23.495], [0.988, 4.698, 21.975], [9.658, 6.123, 19.315], [9.912, 2.42, 18.537], [2.741, 0.863, 21.48], [8.059, 9.872, 19.866], [1.36, 8.696, 17.082], [4.484, 3.257, 23.496], [6.187, 5.807, 19.232], [6.347, 8.896, 19.259], [9.742, 3.582, 21.682], [7.982, 0.82, 23.438], [10.376, 7.284, 17.848], [0.995, 6.07, 23.444], [0.987, 9.949, 21.967], [6.584, 6.167, 14.526], [2.743, 6.113, 21.488], [2.737, 8.838, 21.686], [9.738, 6.109, 21.491], [7.99, 6.069, 23.446], [1.066, 4.928, 15.894], [6.535, 1.019, 16.624], [6.237, 0.86, 21.482], [4.49, 8.507, 23.494], [6.24, 7.361, 23.073], [0.979, 5.472, 19.802], [6.061, 3.985, 18.203], [9.739, 7.365, 23.07], [4.339, 4.879, 19.807], [10.165, -0.397, 17.397], [6.237, 2.112, 23.066], [7.99, 4.699, 21.973], [4.489, 6.066, 23.45], [2.473, 10.478, 17.339], [4.841, 1.909, 16.959], [0.964, 7.306, 15.514], [3.222, 2.261, 11.727], [3.943, 4.408, 15.88], [7.674, 7.294, 19.331], [10.016, 6.286, 16.121], [9.992, 10.655, 15.612], [7.043, 3.88, 9.84], [5.836, 0.975, 14.662], [4.879, 7.399, 19.509], [0.967, 9.818, 15.063], [8.609, 7.463, 15.825], [2.962, 1.381, 15.672], [2.201, 2.85, 17.198], [8.132, -0.068, 14.952], [4.635, 9.979, 19.807], [8.209, 6.002, 13.648], [3.046, 8.567, 14.192], [2.716, 5.811, 15.967], [5.559, 8.216, 11.056], [5.935, 3.923, 14.797]]}, "run_times": ["melt and quench of 2 cells with the learned potential PET-MAD, 64 runs (164 atoms): 3,334 to 6,077 s each on 4 vCPUs (AMD EPYC).", "r²SCAN relaxation, 127 runs (164 atoms): 115 to 1,108 s each on 16 vCPUs (AMD EPYC, Intel Xeon).", "HSE06 single point, 4 runs (164 atoms): 477 to 693 s each on 16 vCPUs (AMD EPYC)."]}